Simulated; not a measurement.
{"formula": "InPaSe3", "space_group": "Cmcm", "property": "electric field gradients and quadrupole couplings", "method": {"name": "r²SCAN+rVV10", "program": "dft", "known_error": "In our tests on 74 crystals, 83 quadrupole couplings of various elements lay typically 10% from the measured ones, and within 25% four times in five, though small ones can be far off."}, "notes": ["The gradients are for atoms at rest. Vzz is the tensor's principal value of largest size. A coupling is the size of eQVzz/h, for the isotope's tabulated quadrupole moment Q (Stone, IAEA, INDC(NDS)-0833, 2021). A site's number counts its element's sites in the structure's order. The gradients are calculated with harder PAW data than usual, which can change the gradients at elements other than Pa by about a tenth.", "Spin–orbit coupling is left out, which can move the gradients at and beside In and Pa. In our tests it moved some heavy elements' by next to nothing, and Bi's in Bi₂Se₃ by over half.", "The remaining notes are on the crystal's structure and ground state.", "Few compounds of Pa have been made, so a missing competing phase is likelier than usual.", "With spin–orbit coupling a gap in r²SCAN+rVV10 is usually too narrow, so it needn't be nearer the real one than the gap without."], "caution": "The crystal's structure or ground state is in some doubt; see the notes after the results.", "values": {"sites": {"In": {"Vzz_1e21_V_per_m2": 3.97, "asymmetry": 0.75, "isotope": "115In", "quadrupole_coupling_size_MHz": 74.2, "highest_NQR_line_MHz": 11.8}, "Pa": {"Vzz_1e21_V_per_m2": -20.2, "asymmetry": 0.55, "Vzz_axis": "along a"}, "Se1": {"Vzz_1e21_V_per_m2": 4.45, "asymmetry": 0.77}, "Se2": {"Vzz_1e21_V_per_m2": 3.18, "asymmetry": 0.66}}}, "structure": {"cell": {"a": 4.138, "b": 13.549, "c": 10.61}, "sites": [["In", "4c", 0, 0.2766, 0.25], ["Pa", "4a", 0, 0, 0], ["Se", "4c", 0, 0.9386, 0.25], ["Se", "8f", 0, 0.369, 0.5444]], "relaxed_in": "r²SCAN+rVV10", "starting_structure": "a calculated one from the Alexandria database"}, "ground_state": {"method": "r²SCAN+rVV10", "program": "dft", "energy_above_hull_meV_per_atom": 96, "magnetic_order": "none"}, "notes_on_the_results": {"notes": ["The remaining notes are on the crystal's structure and ground state.", "At its size, the gap in r²SCAN+rVV10 is typically 20 to 40% too narrow, by our tests, and can be under half the real one."]}, "run_times": {"this_property": ["r²SCAN+rVV10 single point with electric field gradients (10 atoms, 144 k-points, 800 eV cutoff): 90 s on 4 vCPUs (Intel Xeon)."]}}